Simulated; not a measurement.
{"formula": "Ho2CdS4", "space_group": "Fd-3m", "property": "band gap", "method": {"name": "HSE06, without phonons or spin–orbit coupling", "program": "our DFT code", "known_error": "In our tests on six semiconductors with 4f electrons in the core, HSE06's gap was narrower than the measured one, mostly an edge of absorption, by 0.35 eV on average and by up to 0.6."}, "notes": ["Real 4f levels can lie within the gap, and absorb light below it.", "The remaining notes are on the crystal's structure and ground state.", "Ho is calculated as trivalent, with its 4f electrons held in the core, so their moment and levels are left out. Its PAW file is pslibrary's, regenerated with an added f projector that was set by agreement with VASP."], "values": {"band_gap_eV": 2.05, "gap_type": "direct", "valence_top_at": "Γ", "conduction_bottom_at": "Γ", "least_direct_gap_eV": 2.05}, "structure": {"origin_choice": 2, "cell": {"a": 11.147}, "sites": [["Ho", "16c", 0, 0, 0], ["Cd", "8b", 0.375, 0.375, 0.375], ["S", "32e", 0.243, 0.243, 0.243]], "relaxed_in": "r²SCAN+rVV10", "starting_structure": "a calculated one from the Materials Project"}, "ground_state": {"method": "r²SCAN+rVV10", "program": "our DFT code", "energy_above_hull_meV_per_atom": 4, "band_gap_eV": 1.5, "magnetic_order_without_4f_moments": "none"}, "run_times": {"this_property": ["Our DFT code, HSE06 single point with band energies (14 atoms, 3×3×3 k-mesh, bands at 1 k-point): 38 s on 16 vCPUs (AMD EPYC)."]}}